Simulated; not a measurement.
{"formula": "Ba2LaRh9", "space_group": "R-3m", "property": "plasma frequency and Fermi velocity", "method": {"name": "r²SCAN", "program": "The DFT code and BoltzTraP2 26.3.1", "known_error": "In our tests on 28 metals, its plasma frequencies missed the measured ones by 13% in the median and were mostly too high, most of all in the magnets Fe and FeSn, at 1.7 and 2.6 times the measured."}, "notes": ["BoltzTraP2 interpolated the bands from 663 irreducible k-points. The sums over the Fermi surface are at 300 K, without spin–orbit coupling. The plasma frequency is Drude's, unscreened. All electrons are taken to have one mean free path λ, which isn't calculated. Correlations that make electrons heavier are left out."], "values": {"plasma_frequency_eV": 3.25, "rms_fermi_velocity_1e5_m_per_s": 2.92, "resistivity_times_mean_free_path_1e-16_ohm_m2": 15.3, "lowest_plasma_frequency_eV": 2.12, "highest_plasma_frequency_eV": 3.69, "resistivity_times_mean_free_path_along_best_axis_1e-16_ohm_m2": 12.5, "resistivity_times_mean_free_path_along_worst_axis_1e-16_ohm_m2": 27.7}, "structure": {"cell": {"a": 5.401, "c": 26.91}, "sites": [["Ba", "6c", 0, 0, 0.1414], ["La", "3a", 0, 0, 0], ["Rh", "3b", 0, 0, 0.5], ["Rh", "6c", 0, 0, 0.3315], ["Rh", "18h", 0.1627, 0.8373, 0.4107]], "relaxed_in": "r²SCAN", "starting_structure": "a calculated one from the Alexandria database"}, "ground_state": {"method": "r²SCAN", "program": "dft", "energy_above_hull_meV_per_atom": 49, "magnetic_order": "none"}, "notes_on_the_results": {"notes": ["The plasma frequency is 3.69 eV in the ab plane and 2.12 along c, with a root mean square of 3.25. On their own k-mesh, these sums have 0.89 states per eV and atom at the Fermi level.", "The resistivity times λ is 12.5 × 10⁻¹⁶ Ω m² in the ab plane and 27.7 along c, with a harmonic mean of 15.3."]}, "run_times": {"this_property": ["r²SCAN single point with band energies, 7 runs (12 atoms, 242 k-points): from 8 s (bands at 98 k-points) to 2.2 min (bands at 320 k-points) on 16 vCPUs, summing to 5.3 min.", "BoltzTraP2, band interpolation and Boltzmann transport, 4 runs (12 atoms, 10 bands): from 4 s (48 irreducible k-points) to 7 s (290 irreducible k-points) on 4 vCPUs (AMD EPYC), summing to 21 s.", "Together these used 86 vCPU-minutes."]}}